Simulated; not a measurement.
{"formula": "Cu2CdSnSe3S", "space_group": "Cm", "property": "point defect", "of": {"defect": "Se on S's site"}, "method": {"name": "HSE06 supercell at one k-point, with the atoms held where r²SCAN left them after a search in PBEsol, and corrected for its size", "program": "VASP 6.6.1, with our DFT code for the band gap and the permittivities, and pydefect 0.10.1 for the correction", "known_error": "This sort of defect wasn't checked systematically, but donors' levels deeper than 0.1 eV were 0.3 eV from measured ones on average, and anion vacancies' 0.5 eV; those tests had no host whose gap r²SCAN closes."}, "notes": ["Charges from +2 to −2 were calculated, in a supercell of 48 atoms whose images lie 10.7 Å apart. There, at one mean-value k-point, away from Γ, VASP relaxed 15 defect structures with PBEsol, and then, with r²SCAN, the best at each charge that the defect held. A relaxation stops, often at its first step in the second functional, once it is predicted to gain under 4 meV more in the first or 8 meV in the second, and that gain is counted. One that runs out of steps may have up to 50 meV left. The size correction (after Kumagai and Oba) uses a static permittivity of 12.8 to 13.3 by axis, from our DFT code's perturbation theory with r²SCAN. That functional gives this crystal a direct gap of only 0.07 eV, so the permittivity is a rough one, from a coarse k-mesh that avoids the points of high symmetry.", "VASP then ran HSE06 on one of the defect's structures and on the perfect cell, with the atoms held. Those are the states that were stable in r²SCAN or might become so, and the hybrid hasn't tested any other charge. The valence-band top is the perfect cell's highest level, moved by r²SCAN's step from its k-point to the true top, and the gap of 0.7 eV is HSE06's by our DFT code.", "An electron that might trap itself beside it wasn't sought. Only the nearest neighbours are listed, so longer bonds may be left out.", "The values leave out spin–orbit coupling.", "The remaining notes are on the crystal's structure and ground state.", "r²SCAN puts Cu's and Ag's filled d levels too high, so such a compound's gap is typically 0.6 to 1.1 eV too narrow, and can close."], "values": {"host_band_gap_eV": 0.74, "stable_charges": [0], "transition_levels": []}, "structure": {"cell": {"a": 8.172, "b": 8.185, "c": 6.962, "beta": 125.59}, "sites": [["Cu", "4b", 0, 0.2357, 0], ["Cd", "2a", 0.4854, 0, 0.4789], ["Sn", "2a", 0.9977, 0, 0.4849], ["Se", "2a", 0.6104, 0, 0.2018], ["Se", "4b", 0.1355, 0.2452, 0.7686], ["S", "2a", 0.0995, 0, 0.2129]], "relaxed_in": "r²SCAN", "starting_structure": "a calculated one from the Open Quantum Materials Database"}, "ground_state": {"method": "r²SCAN", "program": "our DFT code", "energy_above_hull_meV_per_atom": 13, "magnetic_order": "none"}, "notes_on_the_results": {"notes": ["The defect is neutral at every Fermi level, with no level found in the gap. No positive state was found to be stable in the gap. No negative state was found to be stable in the gap.", "Counting from the valence-band top, the study from r²SCAN's energies, in the same gap, has no level in the gap.", "At a charge of 0, it has 2 Cu at 2.41 Å, 1 Sn at 2.57 Å and 1 Cd at 2.65 Å, where S had 2 Cu at 2.28 Å, 1 Sn at 2.47 Å and 1 Cd at 2.56 Å."]}, "run_times": {"this_property": ["Our DFT code, r²SCAN single point (8 atoms, 60 k-points): 20 s on 4 vCPUs (AMD EPYC).", "Our DFT code, HSE06 single point with band energies, 2 runs (8 atoms, 75 k-points): 94 s (bands at 2 k-points) and 2.4 min (bands at 5 k-points) on 16 vCPUs (AMD EPYC).", "Our DFT code, HSE06 single point (8 atoms, 75 k-points): 60 s on 16 vCPUs (AMD EPYC).", "Our DFT code, r²SCAN single point with band energies (8 atoms, 100 k-points, bands at 4 k-points): 28 s on 4 vCPUs (AMD EPYC).", "Our DFT code, r²SCAN DFPT permittivity and Born charges with their ground state (8 atoms, 45 k-points): 2.4 min on 16 vCPUs (AMD EPYC).", "Our DFT code, r²SCAN DFPT Γ-point phonons with their ground state (8 atoms, 45 k-points): 12 min on 16 vCPUs (AMD EPYC).", "pydefect, finite-size charge corrections, 12 runs: 2 s each on 4 vCPUs (Intel Xeon), summing to 24 s.", "Its runs, timed or not, include those on the perfect crystal, and the semilocal search for the defect's structures."]}}